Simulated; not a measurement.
{"formula": "Mg5InSn6", "space_group": "Immm", "property": "optical response and colour of a metal", "method": {"name": "r²SCAN", "program": "dft", "known_error": "In our tests on 21 metals, its reflectance near 633 nm missed the measured one by 4 percentage points in the median, but by 19 to 28 in copper, TiN and AuAl₂, and in an earlier test by 38 in VN."}, "notes": ["The spectrum is that of independent particles, without local fields or spin–orbit coupling. The free electrons' damping isn't calculated, but taken as 0.1 eV. The transitions between bands are smeared by 0.1 eV, and their lifetimes, which would smooth peaks and dips, are left out.", "A reflectance is a flat surface's at normal incidence, and the colour is that of its mirror reflection in daylight. They and ε are means over polarisations. The film is free-standing and has that mean ε, and the sunlight is AM1.5G. The sphere is far smaller than the wavelength, and a value for a range is a mean over photon energy. The dip is the lowest clear local minimum from 390 to 750 nm, and its place is only rough.", "The lowest plasmon is taken as the first energy at which ε₁ rises through zero with an ε₂ under 2, or under 5 if that zero is sharp. The strongest peak of energy loss can lie far higher. Over 8 eV ε₁ often grazes zero, so the plasmon can be many eV wide, and another zero could have counted. Its energy hasn't been tested against measurement.", "The remaining notes are on the crystal's structure and ground state.", "r²SCAN puts grey tin, the reference for Sn, about 0.1 eV per atom too far below white tin, the metal (against the real difference in Mehl et al., arXiv:2010.07168). So a metal's formation energy can be about 0.1 eV too high for each Sn atom, as our fit to measured intermetallics also finds, with a wide scatter. That changes its energy above the hull only where elemental Sn is a competing phase."], "values": {"unscreened_plasma_energy_of_free_electrons_eV": 7.65, "least_unscreened_plasma_energy_over_polarisations_eV": 5.91, "polarisation_of_plasmon_and_onset": "along a", "lowest_plasmon_eV": 12.66, "interband_onset_eV": null, "reflectance_percent": {"450 nm": 77, "550 nm": 77, "633 nm": 81, "650 nm": 81}, "permittivity_at_633_nm": {"ε1": -25, "ε2": 20}, "dip_in_reflectance": {"wavelength_nm": 420, "reflectance_percent": 76}, "interband_ε2": {"0.5 eV": 127, "0.75 eV": 69, "1 eV": 35, "1.25 eV": 26, "1.5 eV": 19, "2 eV": 19, "3 eV": 13, "5 eV": 2.1}, "plasmonic_quality_−ε1/ε2_at_633_nm": 1.2, "colour_CIELAB": {"L*": 91, "a*": 2, "b*": 1, "C*": 2}, "sunlight_absorbed_by_an_opaque_piece_percent": 17, "daylight_through_a_10_nm_film_percent": 17, "width_of_hyperbolic_range_eV": 0.0, "absorption_of_a_small_sphere_in_water_um2_per_um3": {"400 to 700 nm": 8.1, "700 to 1350 nm": 2.0}, "mean_interband_ε2_from_800_to_2500_nm": 47}, "structure": {"cell": {"a": 4.836, "b": 8.728, "c": 13.664}, "sites": [["Mg", "2a", 0, 0, 0], ["Mg", "4i", 0, 0, 0.3428], ["Mg", "4j", 0.5, 0, 0.1738], ["In", "2d", 0.5, 0, 0.5], ["Sn", "4h", 0, 0.2662, 0.5], ["Sn", "8l", 0, 0.2411, 0.1695]], "relaxed_in": "r²SCAN", "starting_structure": "a calculated one from the Alexandria database"}, "ground_state": {"method": "r²SCAN", "program": "dft", "energy_above_hull_meV_per_atom": 122, "magnetic_order": "none"}, "notes_on_the_results": {"notes": ["The free electrons' plasma energy is 7.65 eV (9.1 along a, 5.9 along b and 7.6 along c). The plasmon is given for light polarised along a, where the crystal conducts best. With the transitions between bands, the lowest plasmon lies at 12.66 eV, where that polarisation's ε₁ rises through zero and ε₂, with the free electrons' part, is 0.12.", "For light polarised along a, the ε₂ of the transitions between bands is already over 1 at 0.3 eV, the lowest energy that is looked at, so no onset is given. A clear window, in which it stays under 1 just above the plasmon, is looked for only where the plasmon lies under 5 eV.", "At 633 nm, by axis, ε is −32 + 13i along a, −15 + 33i along b and −27 + 15i along c. Depending on the polarisation, it reflects 88% along a, 70% along b and 84% along c, a contrast of 18 points.", "The absorption of a small sphere of it in water has no strong, clear peak between 0.5 and 5 eV, but rises to 65 μm² per μm³ by 5 eV. The sphere's plasmon needs ε₁ near −3.5 and a small ε₂.", "From 1.58 eV to 1.72 eV, ε₁ is negative for one polarisation and positive for another. But to count as hyperbolic it has to be larger in size than ε₂ in both, and no such range is 0.05 eV wide. Within that stretch it comes nearest at 1.64 eV, where ε is −47 + 16i along a, 2.9 + 30i along b and −42 + 17i along c.", "The remaining notes are on the crystal's structure and ground state.", "The crystal's relaxation began in space group C2/m with 12 atoms in the primitive cell, and ended within 0.03 Å of the higher symmetry of space group Immm."]}, "run_times": {"this_property": ["r²SCAN single point with independent-particle optics (12 atoms, 288 k-points, 144-point k-mesh for the optics, 157 bands, k·p interpolation between the k-points): 3.6 min on 4 vCPUs (AMD EPYC)."]}}